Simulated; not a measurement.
{"material": "amorphous SiO₂/largely crystalline HfO₂ with an oxide layer of 75% Al and 25% Lu", "family": "dipole layers between amorphous silica and largely crystalline hafnia", "design": {"dopant": "Al", "codopant": "Lu", "share": 25}, "added_cations_1e14_per_cm2": {"Al": 5.44, "Lu": 1.81}, "method": "Learned potentials made this structure. NEP89 quenched the two films, and PET-MAD relaxed them, and then, with every mass set to 25 u, melted the middle of the stack at 5000 K, held it at 3200 K for 4.5 ps, cooled it to 1400 K in 9 ps and then to 100 K, and relaxed it. r²SCAN in our DFT code at 500 eV (PAW, Γ point, dipole correction) then relaxed it for up to 12 steps, towards 0.12 eV/Å. Atoms tagged 0 stayed where the potentials put them, and those tagged 2 moved as one body. The undoped stacks' and crystalline oxides' values were calculated beforehand in our DFT code, with the same PAW files. A threshold shift is the vacuum step of a blank, which is the same stack with a layer of HfO₂, less this stack's.", "check_against_measurements": {"summary": "This method missed its check against measured shifts twice. At first, against the stack with no layer, only three of La, Al, Y, Mg and Sc had the right sign, where four were asked. The blank was brought in after that, and Ti, Ta, Sr and three lanthanides were tried, the last with Y standing in for them in the melt. Differences between layers were then 0.32 V off (root mean square), where 0.25 was allowed and predicting no change gives 0.44. Against the blank, ten of the 11 shifts were too negative, and two of the three measured as positive weren't reproduced. The most negative shift was about twice the largest reported for it, and for the four new elements with negative measured shifts, differences were no better than predicting none. So the check supports a large change's direction, and not its size. Most measured doses are unknown, and two values are inferred from abstracts. The other elements, and the gap, thickness and energy, are unchecked.", "properties": {"threshold shift": {"bar": "missed, with differences between layers 0.32 V off, where 0.25 was allowed and predicting no change gives 0.44, and two of three measured positive shifts not reproduced", "least_change_taken_as_resolved": "0.75 V"}}}, "limits": "There is no silicon channel, gate metal or fixed charge, and the layer was put at the interface by hand. The potentials have no explicit long-range electrostatics. PET-MAD's energies favour large dipoles more than r²SCAN's do, so it probably exaggerates differences between layers. The slab's free faces can set its gap. The melt's height is fixed by an assumed volume for each oxide, which the added thickness mostly repeats.", "zero_of_the_shifts": "The blank only adds HfO₂ to HfO₂, which should shift nothing, yet its vacuum step lies 0.26 ± 0.05 V from that of the stack with no layer, for an unknown cause. So the zero of these shifts is unsure by about that much, and those from the blank were mostly more negative than the measured ones. This layer's mean shift is negative from the blank and positive from the stack with no layer, so the calculation doesn't show which way it moves a threshold.", "cells": 127, "threshold_shift_V": {"mean": -0.041, "standard_error": 0.077}, "added_thickness_angstrom": {"mean": 2.08, "standard_error": 0.023}, "slab_gap_r2SCAN_plus_HSE06_opening_eV": {"mean": 4.972, "standard_error": 0.055}, "energy_per_cation_from_crystalline_oxide_eV": {"mean": 0.33, "standard_error": 0.03}, "single_cells_shifts_V": [0.31, 0.02, -1.99, -0.34, -0.21, -1.61, 0.27, -1.27, -0.54, 0.9, -1.37, 0.2, 0.07, -0.71, 0.08, 0.7, -1.77, -1.44, 0.87, -0.56, -0.16, 0.29, -0.12, 0.43, -0.06, -0.54, 0.56, -0.23, -1.15, 0.95, 1.18, -1.25, -0.82, 0.79, 1.39, -2.97, 0.49, -0.19, -0.87, -0.73, -0.14, 0.29, -0.62, 0.51, 0.33, 1.24, 0.29, 1.5, 0.79, -1.92, 0.87, 0.21, 0.21, -0.94, -0.16, -0.75, -2.04, 1.17, 0.19, -1.58, -0.51, -0.22, 1.4, -0.13, -0.26, -0.52, 0.24, -0.04, -1.11, 1.14, -1.02, 0.02, 1.46, 1.76, -0.49, -0.09, -1.05, 0.01, -0.23, -0.06, 0.01, 0.65, -0.93, 1.82, 0.06, -1.0, 0.15, -1.19, 0.44, -0.15, -0.46, 0.92, 0.38, 0.9, 1.0, -0.04, 0.24, 1.96, -0.85, 0.13, -0.9, -0.18, 0.49, -0.51, 0.6, -0.06, 0.61, -0.5, -0.32, 0.13, 0.93, -0.66, -0.45, 0.18, 0.79, 0.13, -0.08, 0.61, -0.02, 0.97, -0.32, 1.66, -0.16, -1.0, 0.11, 0.67, -0.36], "report": "Means over 127 cells, each ± its standard error. Learned potentials melted, quenched and relaxed them, and r²SCAN relaxed their middles further.\nLeft out: 1 because the gap was under 0.2 eV.\nThreshold shift from the blank: −0.04 ± 0.08 V. Single cells scatter by 0.87 V, with quartiles of −0.53, −0.04 and +0.50 V.\nThat is a dipole of −0.02 ± 0.03 D for each added cation, counted positive where the hafnia's side is positive.\nFrom the stack with no layer, the shift would be +0.22 ± 0.08 V. The check against measurements didn't settle which zero is better.\nFormal ionic charges on the same atoms, with no electronic screening, would give −0.36 ± 0.29 V from the blank.\nIn 4 of the cells, HSE06 at fixed atoms moves the shift by −0.04 ± 0.02 V. That isn't included.\nMeasured with Al alone, in other stacks: +40 mV for each 10¹⁴/cm² (Suarez-Segovia et al., IEEE Electron Device Letters), and +0.12 V for 0.56 nm of its oxide (Zheng et al., IEEE Transactions on Electron Devices, 2022).\nNo measured shift was compared for Lu.\nAl: effective coordination number 4.1, with Al–O bonds of 1.79 Å. Of its oxygens, 37% also bind Si and 60% Hf. Its depths have a standard deviation of 1.8 Å.\nLu: effective coordination number 4.9, with Lu–O bonds of 2.20 Å. Of its oxygens, 45% also bind Si and 54% Hf. Its depths have a standard deviation of 1.6 Å.\nAgainst the stack with no layer, Si–O–Si bridges change by −2.3 ± 0.2 a cell, and oxygens on just one Si by +4.6 ± 0.4. Against the blank, whose HfO₂ itself opens about two bridges, they change by −0.3 ± 0.2 and +0.5 ± 0.3.\nThickness added to the stack with no layer: +2.08 ± 0.02 Å. The melt was held 2.08 Å taller, by an assumed 28.6 Å³ for each added cation with its oxygen, so this thickness mostly repeats an input.\nGap of the whole slab: 4.97 ± 0.05 eV, against 5.09 in the blank. It is r²SCAN's mean of 3.93 eV, plus the 1.05 eV that HSE06 adds in 4 of the cells.\nIn r²SCAN the highest filled state lies 94% on O, with 25% in the two unmelted outer layers. In r²SCAN the lowest empty state lies 51% on Hf, 44% on O, with 66% in the two unmelted outer layers. A state's shares are as our DFT code divides it among the atoms, and another division would give other shares.\nEnergy to take in a cation from Al₂O₃ (space group 167, relaxed in r²SCAN in VASP) and Lu₂O₃ (space group 206, relaxed in r²SCAN in VASP): +0.33 ± 0.03 eV. It includes what the fast quench leaves in the glass.\nr²SCAN's root mean square force on the melted atoms was 0.18 eV/Å before it relaxed them. The largest force left in a cell has a median of 0.10 eV/Å, and is at most 2.79.", "run_times": ["melt and quench of 2 cells with the learned potential PET-MAD, 64 runs (164 atoms): 2,126 to 6,002 s each on 4 vCPUs (AMD EPYC, Intel Xeon).", "r²SCAN relaxation in our DFT code, 128 runs (164 atoms): 113 to 1,000 s each on 16 vCPUs (AMD EPYC, Intel Xeon).", "HSE06 single point in our DFT code, 4 runs (164 atoms): 379 to 558 s each on 16 vCPUs (AMD EPYC)."]}